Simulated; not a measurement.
{"property": "adsorption energy", "adsorbate": "O", "adsorbate_name": "oxygen atom", "adsorbate_formula": "O", "surface": "graphite(0001)", "series": ["Adsorption of single atoms on graphite(0001), changing the element", "Adsorption of OHx on graphite(0001), changing the number of H", "Adsorption of O on layered materials, changing the material"], "definition": "The energy of the slab with one adsorbate, less those of the relaxed clean slab and the free adsorbate, so that a negative one means binding. It has no zero-point, thermal or spin–orbit term.", "method": "Plane-wave PAW DFT, with a dipole correction and Gaussian smearing of 0.2 eV, extrapolated to none. r²SCAN+rVV10 relaxed the slabs at a cutoff of 570 eV with a shifted 3×3 mesh. rev-vdW-DF2 and RPBE-D3 are self-consistent single points on those structures, at 510 eV. D3 is the dftd3 library's, with zero damping for RPBE. The free adsorbate is in a box, at Γ with 0.01 eV of smearing. The DFT code's cutoffs are the middle of a smooth edge, and its single points have its search for lower electronic states. The slab's runs have no spin, and that with the adsorbate was tested for a magnetic state.", "slab": "The slab was cut from the bulk crystal, with 3 sheets. The lowest 2 are held. Its cell has 150 C, and one adsorbate on one side, which is 0.77 per nm².", "search": "The learned potential PET-MAD with D3 and another learned potential proposed poses from 128 starts and 8 further moves. DFT took a few steps in 8 trials, and went on to relax 2. The search didn't look for reactions with the surface or for sites beneath it, which may lie lower. Starts were put in contact, so a barrier may lie between the gas and a structure here.", "known_errors": "Against 9 measured energies of hydrocarbons, N₂ and CO on graphite or graphene, r²SCAN+rVV10 passed our check. It missed them by 0.01 eV on average (3% of their mean), and changes between like cases by 0.02 eV (7%). The other methods' errors in the energies were 6% in rev-vdW-DF2 and 6% in RPBE-D3. None of those adsorbates was a radical or a reactive fragment, so this case counts as unchecked. In 76 adsorptions of molecules on silicon and, less often, its oxide and nitride, mostly weak ones, the mean differences from our values corrected to CCSD(T) were 8% (0.05 eV) for r²SCAN+rVV10, 10% for rev-vdW-DF2, 12% for ωB97M-V, 15% for RPBE-D3 and 17% for HSE06-D3. In 70 random cases, two searches that were at least as thorough as this one differed by over 0.05 eV in five (by up to 1.2 eV, or about 50%), and in a sixth only one of them found a minimum with the molecule whole. So a lower structure is missed in a few per cent or more. In 25 cases, 1.3 to 2 times the area moved the energy by 0.02 eV on average (1%), and 0.19 at most. In 27 cases on nine crystalline faces, a slab half as thick again moved it by 0.01 eV on average (1%) and 0.08 at most, but on rutile TiO₂(110) the thickness moved it by up to 0.3 eV (12%).", "adsorption_energy_eV": {"r²SCAN+rVV10": -1.74, "rev-vdW-DF2": -2.09, "RPBE-D3": -1.71}, "the_same_from_half_of_O2_eV": {"r²SCAN+rVV10": 1.09, "rev-vdW-DF2": 0.99, "RPBE-D3": 1.19}, "in_r²SCAN+rVV10": {"geometry": {"about": "A bond here is a distance within 0.4 Å of the sum of two covalent radii, or 0.3 Å with H.", "binding": "It is bonded to 2 C of the surface.", "bonds_to_the_surface": {"adsorbate O to surface C (which had bonds to 3 C)": {"ang": [1.45, 1.45], "bond_index_ICOBI": [0.84, 0.84]}}, "height_of_its_lowest_O_over_the_outermost_C_ang": 1.6, "largest_move_in_the_slab_but_for_H_ang": {"C": 0.4}, "shortest_distance_to_its_periodic_images_ang": 12.27}, "parts_of_the_energy_eV": {"straining_the_slab": 0.85, "joining_the_two_in_those_shapes": -2.59}, "rVV10's_term_within_the_whole_eV": -0.07, "bader_charges_e": {"net_on_the_adsorbate's_atoms": -0.87, "at_its_closest_bonds_before_and_after": {"surface C (which had bonds to 3 C)": [0.0, 0.37]}}, "work_function_clean_and_covered_eV": [4.29, 4.58], "moments_muB": {"free_adsorbate": 2.0, "clean_slab": 0.0, "slab_with_the_adsorbate": 0.0, "of_which_on_the_adsorbate_by_hirshfeld": 0.0}, "vibrations": {"about": "Harmonic and unscaled. The slab is fixed but for atoms bonded to the adsorbate (unless 6.5 or more times as heavy as their partner), so some modes are partly the slab's. The zero-point change is with all of it fixed. The adsorbed list has only modes with over 12% of their kinetic energy on the adsorbate. Modes against the surface are rough, and those under 100 cm⁻¹ aren't listed.", "rougher_modes_mostly_of_the_slab's_atom_that_also_stretch_the_bond": [{"per_cm": 1294, "largest_share_of_one_C–O_bond's_stretching": 0.35, "share_of_kinetic_energy_on_the_adsorbate": 0.11}, {"per_cm": 938, "largest_share_of_one_C–O_bond's_stretching": 0.26, "share_of_kinetic_energy_on_the_adsorbate": 0.09}], "change_of_zero_point_energy_on_adsorption_eV": 0.1}, "structure": {"about": "In Å, from the slab's nearest atom, with z along the outward normal.", "cell_ang": [[12.274, 0.0, 0.0], [-6.137, 10.629, 0.0], [0.0, 0.0, 24.0]], "adsorbate": ["O 0.65 0.38 1.24"], "nearest_atoms_of_the_slab": ["C 0.00 0.00 0.00", "C 1.31 0.75 0.00", "C -1.22 0.75 -0.26", "C 0.03 -1.43 -0.26", "C 1.27 2.19 -0.26", "C 2.53 0.01 -0.26", "C -1.19 2.14 -0.29", "C 0.05 2.86 -0.29", "C 1.26 -2.11 -0.29", "C 2.50 -1.39 -0.29", "C -2.42 0.03 -0.37", "C -1.19 -2.11 -0.37", "C 2.49 2.87 -0.37", "C 3.73 0.73 -0.37", "C -2.42 -1.40 -0.38"]}}, "orbital_levels_from_the_vacuum_eV": {"about": "An empty level within 1.2 eV of the vacuum is left out.", "r²SCAN+rVV10": {"free_adsorbate": {"highest_filled": -7.89, "lowest_empty": -5.43}}}, "runs_below": "They are those on the slab with its adsorbate, and any that ran out of memory. The references' had like inputs, and are left out with their warnings. The first steps were stopped after six on purpose, which the DFT code can call a failure.", "run_times": ["relaxations with a learned potential, and not DFT (151 atoms): 4 s on one shared H100.", "search for poses with the learned potential PET-MAD-S 1.6.0 and D3 (151 atoms): 1,174 s on 16 vCPUs (AMD EPYC).", "r²SCAN+rVV10 first steps from several poses in the DFT code, 2 runs (151 atoms): 1,068 to 1,781 s each on 16 vCPUs (AMD EPYC).", "r²SCAN+rVV10 relaxation, 2 runs (151 atoms): 1,124 to 5,940 s each on 8 vCPUs (AMD EPYC).", "r²SCAN+rVV10 relaxation (151 atoms): 3,018 s on 16 vCPUs (AMD EPYC).", "r²SCAN+rVV10 forces at displaced structures, for vibrations, in the DFT code, 2 runs (151 atoms): 722 to 916 s each on 16 vCPUs (AMD EPYC).", "r²SCAN+rVV10 single point (151 atoms): 457 s on 16 vCPUs (AMD EPYC).", "rev-vdW-DF2 and RPBE single points (151 atoms): 112 s on 8 vCPUs (AMD EPYC)."]}